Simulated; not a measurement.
{"step": "MoO(OH)Br2* + H* → MoOBr2* + H2O*", "face": "tetragonal MoSi₂(110)", "about": "Part of a network of reactions for the thermal atomic layer deposition of MoSi2 on itself. The slab was cut from the crystal at rev-vdW-DF2's lattice (a = 3.215, c = 7.867 Å), and is 6.8 Å thick, with its lowest 50% of atoms held and Mo and Si outermost. In rev-vdW-DF2 its surface energy is 8% above that of the lowest face that was tried, (112), at chemical potentials midway between those of the film's equilibria with its two neighbouring solids. In rev-vdW-DF2's tests of this slab with Cl, CO and an adatom, a finer k-mesh than the energies' moved an energy of adsorption by up to 0.005 eV (0.2%), a wider cell (where the site was the same) by 0.007 eV (0.3%), and more held layers by 0.04 eV (2.1%), where the percentages are of those energies' mean size. The film is taken to be this form of the crystal, though it may grow in another, or be amorphous.", "method": "Plane-wave PAW DFT in our DFT code. rev-vdW-DF2 made the structures and vibrations, from starts that learned potentials proposed, and r²SCAN+rVV10, optB88-vdW and RPBE are single points on those structures. optB88-vdW is close kin to rev-vdW-DF2, so their agreement shows little, and RPBE has no dispersion, so it binds large fragments too weakly. A star marks what is adsorbed. Each fragment is alone in its cell on a clean face, where a film that grows is crowded and rough. Energies are electronic, with no zero-point energy unless they say so. The slab is Mo28Si56, with its lowest 42 atoms held, in a cell of 1.25 nm² by 22.5 Å, with a dipole correction. Its k-mesh is 2×2 shifted for structures and 3×3 for energies, which are extrapolated from a Gaussian smearing of 0.2 eV. Each energy had a search for lower electronic states. rev-vdW-DF2's also tested for a magnet, and the other methods have spin only where it found one. Wavenumbers are with the slab held still, so by the reduced mass the stretch of a bond to one of its atoms is too low, by up to about half where that atom is much the lighter. Reactants and products are each at their lowest found, and apart, from runs that aren't among those timed here. Atoms count as bonded within 1.22 times the sum of their covalent radii plus 0.1 Å, and hollows of different stacking aren't told apart.", "search": "The learned potential PET-MAD began 36 scans and 80 guesses with the bonds half made, and refined the lowest. Another learned potential climbed from 32 copies of the lowest tops. DFT tried 2 of the lowest paths, and a lower one may exist. Moves between sites and conformers are taken to be faster than the step. One calculator jumped between all these structures, which is the likely cause of any warning on its trajectory's energy.", "known_errors": ["Against 15 barriers of small molecules on Ru, Rh, Ir and NiAl, derived from measurements (three are those of functionals that match molecular beams, one of them RPBE), the mean absolute error was 0.41 eV (46% of the mean size) in rev-vdW-DF2, 0.50 (55%) in r²SCAN+rVV10, 0.35 (39%) in optB88-vdW and 0.16 (18%) in RPBE. On average rev-vdW-DF2 put the 7 from the gas 0.56 eV (77%) too low, the 5 splittings on the surface 0.29 eV (31%) too low and the 3 recombinations 0.28 eV (22%) too high. In rev-vdW-DF2, 29 differences between them of over 0.2 eV (0.87 on average) were 58% off, and 86% had the right sign. So rev-vdW-DF2 missed our pass mark (0.2 eV and 25%, with differences under 50% off and 85% right in sign). RPBE met it. Trends between faces are barely tested. No measured case had a halogen, a precursor or a large ligand, or was on Mo or a silicide.", "In all 26 whole reactions that were checked against tabulated enthalpies (of metal halides, carbonyls and RuO₄), all four methods put the way from the gaseous precursor to the film too far uphill, by a mean 1.6 to 1.9 eV a molecule (47% to 57% of the mean size). Their spread doesn't show this error, and how it's shared among the steps is unknown.", "A random 162 steps were searched again on PET-MAD alone, about three times as hard and from another seed. In rev-vdW-DF2 its top was over 0.1 eV lower (about 14% of a typical barrier) in 24, and that much higher in 11. Only 10 of the lower ones were converged saddles that lead to the products, and those were at most 0.5 eV lower.", "As a test of the program alone, VASP made r²SCAN+rVV10 single points on the same structures for 1099 steps of smaller fragments without spin. Its barriers differed from our DFT code's by a mean 0.004 eV (0.6% of their mean size), and by at most 0.03."], "outcome": "The top is a saddle that was converged on DFT's forces, with a negative curvature along its mode. DFT relaxations from its two sides gave the structures before and after it. Those could stop at 0.05 eV/Å, so either may be a shelf and no true minimum. It's the highest point of a path of several stages, not all of which DFT followed.", "top_above_the_reactants_eV": {"r²SCAN+rVV10": 1.87, "optB88-vdW": 1.91, "RPBE": 1.64}, "reaction_energy_eV": {"rev-vdW-DF2": 0.43, "r²SCAN+rVV10": 0.32, "optB88-vdW": 0.42, "RPBE": 0.36, "range": "0.11 eV, 29% of their mean size (0.11 eV without RPBE)", "signs": "agree"}, "rates": {"about": "By transition-state theory, at kT/h over the highest in free energy of the top and the two sides, with no tunnelling, diffusion or count of equivalent paths. Where two fragments meet, a constant is per site, and is to be multiplied by both coverages. The adsorbate's atoms vibrate harmonically on a rigid slab, with imaginary modes and those under 50 cm⁻¹ raised to that, which understates the entropy of what is loosely bound.", "°C": [200, 300, 400], "forward": {"rev-vdW-DF2_zero_point_change_to_the_top_eV": -0.01, "rev-vdW-DF2_prefactor_over_the_top_at_300_°C_per_s": "9.9e+12", "log10_rate_constant_per_s": {"rev-vdW-DF2": [-6.4, -3.0, -0.7], "r²SCAN+rVV10": [-6.8, -3.4, -0.9], "optB88-vdW": [-7.2, -3.7, -1.2], "RPBE": [-4.3, -1.3, 0.8], "range": [2.9, 2.4, 2.0], "range_without_RPBE": [0.8, 0.7, 0.5]}}, "backward": {"rev-vdW-DF2_zero_point_change_to_the_top_eV": -0.17, "rev-vdW-DF2_prefactor_over_the_top_at_300_°C_per_s": "4.8e+12", "log10_rate_constant_per_s": {"rev-vdW-DF2": [-0.4, 1.9, 3.5], "r²SCAN+rVV10": [-2.0, 0.6, 2.4], "optB88-vdW": [-1.3, 1.2, 2.9], "RPBE": [0.9, 3.0, 4.5], "range": [2.9, 2.4, 2.1], "range_without_RPBE": [1.6, 1.3, 1.1]}}}, "in_rev-vdW-DF2": {"apart": {"MoO(OH)Br2*": "Mo to 2 Mo and 2 Si; Br to 1 Mo (×2); O to 1 Mo (×2)", "H*": "H to 1 Mo", "MoOBr2*": "Mo to 2 Mo and 2 Si; Br to 1 Mo (×2); O to 1 Mo and 1 Si", "H2O*": "O to 1 Mo"}, "along_the_path": {"before": {"eV_against_the_top_on_the_structures_mesh": -0.96, "parting_Mo1–O4_Å": 2.04, "forming_O4–H7_Å": 2.25, "bonded": "Mo to 2 Mo and 2 Si; Br to 1 Mo (×2); O to 1 Mo; H to 1 Mo and 1 Si"}, "top": {"eV_against_the_top_on_the_structures_mesh": 0.0, "parting_Mo1–O4_Å": 2.18, "forming_O4–H7_Å": 1.28, "bonded": "Mo to 2 Mo and 2 Si; Br to 1 Mo (×2); O to 1 Mo; H to 1 Mo"}, "after": {"eV_against_the_top_on_the_structures_mesh": -0.55, "parting_Mo1–O4_Å": 2.39, "forming_O4–H7_Å": 0.98, "bonded": "Mo to 2 Mo and 2 Si; Br to 1 Mo (×2); O to 1 Mo"}}, "at_the_top": {"bonds_to_the_slab_Å": {"Mo1–Si(s)": [2.47, 2.67], "Mo1–Mo(s)": [2.94, 3.21], "Br2–Mo(s)": [2.98], "Br3–Mo(s)": [2.64], "O4–Mo(s)": [2.31], "H7–Mo(s)": [1.95]}, "own_bonds_Å": {"Mo1–Br2": 2.81, "Mo1–Br3": 2.58, "Mo1–O4": 2.18, "O4–H5": 0.98, "Mo1–O6": 1.72}, "bader_charge_e": -0.78, "bader_charges_e": {"Mo1": 1.31, "Br2": -0.53, "Br3": -0.46, "O4": -1.09, "H5": 0.58, "O6": -0.78, "H7": 0.19}, "work_function_eV": {"clean": 4.45, "with_it": 4.76}, "d_band_centre_of_the_bonded_atoms_when_clean_eV": -0.11, "largest_move_of_a_slab_atom_Å": 0.13, "wavenumbers_cm-1": "1299i 49 60 66 92 100 120 129 144 162 197 205 240 294 396 558 608 875 1023 1296 3531", "structure_Å": "Mo1 0.00 0.00 2.08; Br2 -2.69 0.62 2.57; Br3 -0.71 -2.42 2.64; O4 0.15 2.17 2.26; H5 -0.69 2.60 2.53; O6 1.60 -0.19 2.69; H7 0.83 2.97 1.52; Si(s) 1.16 -0.43 -0.05; Si(s) -1.55 0.07 -0.09; Mo(s) 0.18 2.02 -0.05; Mo(s) -0.64 -2.36 0.01; Mo(s) -4.06 0.57 -0.08"}}, "run_times": ["a search for a fragment's poses with the learned potential PET-MAD (90 atoms): 1,286 s on 16 vCPUs (Intel Xeon).", "a search for a step's saddles with the learned potential PET-MAD (91 atoms): 4,590 s on 16 vCPUs (Intel Xeon).", "rev-vdW-DF2 search for a saddle and its ends in our DFT code, with the learned potential PET-MAD choosing the steps (91 atoms): 697 s on 16 vCPUs (AMD EPYC).", "rev-vdW-DF2 relaxation of a slab in our DFT code (84 atoms): 23 s on 16 vCPUs (AMD EPYC).", "rev-vdW-DF2 single point on a slab in our DFT code, with a search for lower electronic states, 3 runs (84 to 91 atoms): 35 to 370 s each on 16 vCPUs (AMD EPYC, Intel Xeon).", "r²SCAN+rVV10 single point on a slab in our DFT code, with a search for lower electronic states, 2 runs (84 to 91 atoms): 222 to 251 s each on 16 vCPUs (Intel Xeon).", "optB88-vdW single point on a slab in our DFT code, with a search for lower electronic states, 2 runs (84 to 91 atoms): 63 to 74 s each on 16 vCPUs (Intel Xeon).", "RPBE single point on a slab in our DFT code, with a search for lower electronic states, 2 runs (84 to 91 atoms): 46 to 101 s each on 16 vCPUs (AMD EPYC, Intel Xeon).", "searches for saddles and their ends with a learned potential, and not DFT (91 atoms): 23 s on one shared H100.", "rev-vdW-DF2 force constants of an adsorbate by finite differences in our DFT code, 2 runs (91 atoms): 258 to 566 s each on 16 vCPUs (AMD EPYC, Intel Xeon)."]}